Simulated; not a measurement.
{"formula": "Pt2RhIn", "space_group": "I4/mmm", "property": "relaxed structure and formation energy", "method": {"name": "r²SCAN", "program": "our DFT code", "known_error": "On alloys and other crystals with few anions or none in our tests, it missed measured formation enthalpies by 0.05 eV per atom and volumes by 1.5% on average. Its competing phases and elements may have used any of our builds. Put on one zero, their energies agreed within 0.13 meV per atom in nine of ten, but about one magnetic run in fifty ended in another state."}, "notes": ["A learned potential took the relaxation's first steps, and DFT finished it. No distortion of lower symmetry was looked for, except any that an order of spins or orbitals brings, so the crystal may be unstable against one.", "The values with spin–orbit coupling rest on a further run, with no atom moved and the spins started along c. All the others leave it out. In our tests on six compounds, our DFT code and VASP differed by 0.01 eV per atom on average in the coupling's effect on the formation energy.", "The hull is built from a list of measured and predicted phases of these elements, in the same method. Most of those were relaxed by a learned potential and then loosely by DFT, which in a few left the potential's cell as it was.", "In our tests the cohesive energies of 22 transition metals missed by 0.4 eV per atom on average, and a compound carries its elements' errors in proportion.", "The states at the Fermi level are averaged over about 0.1 eV.", "The formation energy is relative to fcc Pt, fcc Rh and tetragonal In.", "Our list of phases has no other structure of this formula, so none was compared.", "The magnetic orders were compared without spin–orbit coupling, which is strong on Rh, and can change which is lowest.", "r²SCAN can give a metal moments that are too large, or that the real one lacks, and can choose the wrong order."], "structure": {"cell": {"a": 4.017, "c": 7.916}, "sites": [["Pt", "4d", 0, 0.5, 0.25], ["Rh", "2a", 0, 0, 0], ["In", "2b", 0, 0, 0.5]], "relaxed_in": "r²SCAN", "before_relaxation": {"source": "a calculated one from the Alexandria database", "space_group": "I4/mmm", "cell": {"a": 4.041, "c": 8.005}, "sites": [["Pt", "4d", 0, 0.5, 0.25], ["Rh", "2a", 0, 0, 0], ["In", "2b", 0, 0, 0.5]]}}, "values": {"formation_energy_eV_per_atom": -0.316, "energy_above_hull_meV_per_atom": 71, "cohesive_energy_eV_per_atom": 5.12, "band_gap_eV": 0.0, "states_at_fermi_level_per_eV_per_atom": 0.74, "unenhanced_sommerfeld_coefficient_mJ_per_K2_per_mol_of_atoms": 1.75, "density_g_per_cm3": 15.81, "volume_Å3_per_atom": 15.96, "magnetic_order": "ferromagnetic", "kind_of_order_is_decided_in_this_method": true, "net_moment_μB_per_formula_unit": 1.37, "formation_energy_with_spin_orbit_eV_per_atom": -0.296, "band_gap_with_spin_orbit_eV": 0.0, "states_at_fermi_level_with_spin_orbit_per_eV_per_atom": 0.76, "dimensions_of_bonding": 3, "is_polar": false, "nearest_neighbours_Å": {"Pt–In": 2.82, "Pt–Rh": 2.82}, "neighbours": {"Pt": "4 Rh at 2.82 Å, 4 In at 2.82 Å and 4 Pt at 2.84 Å [cuboctahedron]", "Rh": "8 Pt at 2.82 Å and 4 In at 2.84 Å [cuboctahedron]", "In": "8 Pt at 2.82 Å and 4 Rh at 2.84 Å [cuboctahedron]"}, "lowest_mixture_of_other_formulas": [{"formula": "Pt3In2", "space_group": "P6_3/mmc", "share_of_atoms": 0.417, "formation_energy_eV_per_atom": -0.583, "structure_is_from": "the Materials Project"}, {"formula": "Pt3In", "space_group": "Pm-3m", "share_of_atoms": 0.333, "formation_energy_eV_per_atom": -0.433, "structure_is_from": "the Materials Project"}, {"formula": "Rh", "share_of_atoms": 0.25}], "energy_above_that_mixture_meV_per_atom": 71}, "run_times": {"relaxation_and_ground_state": ["The learned potential PET-MAD, first guess at the structure, which DFT may not use (4 atoms): 8 s on 4 vCPUs (Intel Xeon).", "Our DFT code, r²SCAN single point, 7 runs: from 10 s (4 atoms, 128 k-points, spin-polarised) to 36 s (8 atoms, 288 k-points, spin-polarised, light settings) on 4 vCPUs (Intel Xeon), summing to 2.4 min.", "Our DFT code, r²SCAN single point, 2 runs (spin-polarised): 16 s (8 atoms, 700 k-points) and 22 s (16 atoms, 180 k-points, light settings) on 16 vCPUs (Intel Xeon).", "Our DFT code, r²SCAN relaxation (4 atoms, 600 k-points, spin-polarised, 4 steps): 20 s on 4 vCPUs (Intel Xeon).", "Our DFT code, r²SCAN relaxation, 2 runs (spin-polarised, 5 steps): 11 s (4 atoms, 3,456 k-points) and 19 s (8 atoms, 320 k-points) on 16 vCPUs.", "Our DFT code, r²SCAN single point with band energies (4 atoms, 3,456 k-points, bands at 301 k-points, spin-polarised): 17 s on 16 vCPUs (Intel Xeon).", "Our DFT code, r²SCAN single point with density of states (4 atoms, 2,000 k-points, spin-polarised): 29 s on 4 vCPUs (Intel Xeon).", "Our DFT code, r²SCAN+SOC single point with density of states (4 atoms, 2,000 k-points): 22 s on 16 vCPUs (Intel Xeon).", "Together these used 42 vCPU-minutes."]}}